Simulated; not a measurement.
{"formula": "Ag12Ga3Sn", "space_group": "P4/mmm", "property": "Mössbauer parameters", "of": {"nucleus": "119Sn"}, "method": {"name": "r²SCAN", "program": "dft", "known_error": "In our tests its isomer shifts missed 27 measured ones by 0.12 mm/s on average, and its splittings were typically a quarter off, and too large for tin(II)."}, "notes": ["The parameters are for atoms at rest. Velocities are for the γ ray of 23.87 keV. The splitting has the sign of eQVzz, for the excited level's tabulated quadrupole moment Q of −132 mb (Stone, IAEA, INDC(NDS)-0833, 2021).", "The isomer shift is against CaSnO₃ or SnO₂, from the density at the nucleus by a straight line that is fitted to the measured shifts of 27 sites. How well it ranks similar crystals hasn't been tested.", "Spin–orbit coupling is left out, which can move the gradients at and beside Sn. In our tests it moved some heavy elements' by next to nothing, and Bi's in Bi₂Se₃ by over half.", "The remaining notes are on the crystal's structure and ground state.", "r²SCAN puts grey tin, the reference for Sn, about 0.1 eV per atom too far below white tin, the metal (against the real difference in Mehl et al., arXiv:2010.07168). So a metal's formation energy can be about 0.1 eV too high for each Sn atom, as our fit to measured intermetallics also finds, with a wide scatter. That changes its energy above the hull only where elemental Sn is a competing phase."], "caution": "Some of these results are doubtful; see the notes after them.", "structure": {"cell": {"a": 4.133, "c": 16.342}, "sites": [["Ag", "1a", 0, 0, 0], ["Ag", "1b", 0, 0, 0.5], ["Ag", "2g", 0, 0, 0.2448], ["Ag", "4i", 0, 0.5, 0.1224], ["Ag", "4i", 0, 0.5, 0.3672], ["Ga", "1c", 0.5, 0.5, 0], ["Ga", "2h", 0.5, 0.5, 0.2459], ["Sn", "1d", 0.5, 0.5, 0.5]], "relaxed_in": "r²SCAN", "starting_structure": "a calculated one from the Alexandria database"}, "values": {"sites": {"Sn": {"isomer_shift_mm_per_s": 2.11, "quadrupole_splitting_mm_per_s": -0.12}}}, "ground_state": {"method": "r²SCAN", "program": "dft", "energy_above_hull_meV_per_atom": 45, "magnetic_order": "none"}, "notes_on_the_results": {"notes": ["At Sn, a coarser mesh of k-points changes the quadrupole splitting by 0.04 mm/s.", "So its gradient, in 10²¹ V/m², isn't given as a value: Vzz = +1.47 along c and η = 0.", "By Löwdin's projections, Sn's valence shell holds 1.66 s and 3.20 p electrons, of which the p orbital along the axis of Vzz holds 1.06 electrons, and the two across it 1.07 each on average. These counts move charge from anions to cations, so they compare only between sites with like neighbours, and to about 0.03 electron. In our tests an imbalance of under 0.2 electron followed the gradient poorly. In a few test crystals an s electron was worth about +3.6 mm/s of shift, and a p electron −0.4."]}, "run_times": {"this_property": ["r²SCAN single point with electric field gradients (16 atoms, 676 k-points): 30 s on 16 vCPUs (Intel Xeon).", "r²SCAN single point with electric field gradients (16 atoms, 324 k-points): 69 s on 4 vCPUs (Intel Xeon).", "r²SCAN single point (16 atoms, 768 k-points): 45 s on 16 vCPUs (Intel Xeon).", "Together these used 25 vCPU-minutes."]}}